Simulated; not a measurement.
{"formula": "CaNi4AsP2", "space_group": "P4/mmm", "property": "relaxed structure and formation energy", "method": {"name": "r²SCAN", "program": "dft", "known_error": "On compounds other than oxides and halides in our tests, it missed measured formation enthalpies by 0.06 eV per atom and volumes by 1.6% on average. Its competing phases and elements may have used any of our builds. Put on one zero, their energies agreed within 0.13 meV per atom in nine of ten, but about one magnetic run in fifty ended in another state."}, "notes": ["A learned potential took the relaxation's first steps, and DFT finished it. No distortion of lower symmetry was looked for, except any that an order of spins or orbitals brings, so the crystal may be unstable against one.", "The hull is built from a list of measured and predicted phases of these elements, in the same method. Most of those were relaxed by a learned potential and then loosely by DFT, which in a few left the potential's cell as it was.", "In our tests the cohesive energies of 22 transition metals missed by 0.4 eV per atom on average, and a compound carries its elements' errors in proportion.", "The states at the Fermi level are averaged over about 0.1 eV.", "Our list of phases has no other structure of this formula, so none was compared."], "values": {"formation_energy_eV_per_atom": -0.664, "energy_above_hull_meV_per_atom": 73, "cohesive_energy_eV_per_atom": 4.46, "band_gap_eV": 0.0, "states_at_fermi_level_per_eV_per_atom": 0.57, "unenhanced_sommerfeld_coefficient_mJ_per_K2_per_mol_of_atoms": 1.35, "density_g_per_cm3": 6.2, "volume_Å3_per_atom": 13.79, "magnetic_order": "none", "dimensions_of_bonding": 3, "is_polar": false, "nearest_neighbours_Å": {"Ni–P": 2.24, "Ni–As": 2.37, "Ca–P": 2.99}, "neighbours": {"Ca": "8 P at 2.99 Å and 8 Ni at 3.00 Å", "Ni": "2 P at 2.24 Å, 2 As at 2.37 Å and 5 Ni (1 at 2.70 and 4 at 2.76 Å) [NiP₂As₂ tetrahedron, angles 106 to 121°]", "As": "8 Ni at 2.37 Å", "P": "4 Ni at 2.24 Å, 1 P at 2.34 Å and 4 Ca at 2.99 Å"}, "shortest_distances_of_other_pairs_Å": {"Ca–Ca": 3.9}, "lowest_mixture_of_other_formulas": [{"formula": "CaNi5P3", "space_group": "Cmcm", "share_of_atoms": 0.75, "formation_energy_eV_per_atom": -0.77, "structure_is_by_analogy": true}, {"formula": "CaNi2As2", "space_group": "I4/mmm", "share_of_atoms": 0.139, "formation_energy_eV_per_atom": -0.726, "structure_is_from": "the Materials Project"}, {"formula": "NiAs2", "space_group": "Pnnm", "share_of_atoms": 0.083, "formation_energy_eV_per_atom": -0.28, "structure_is_from": "the Materials Project"}, {"formula": "CaAs", "space_group": "P-62m", "share_of_atoms": 0.028, "formation_energy_eV_per_atom": -1.288, "structure_is_from": "the Materials Project"}], "energy_above_that_mixture_meV_per_atom": 73}, "structure": {"cell": {"a": 3.898, "c": 7.258}, "sites": [["Ca", "1a", 0, 0, 0], ["Ni", "4i", 0, 0.5, 0.3138], ["As", "1b", 0, 0, 0.5], ["P", "2h", 0.5, 0.5, 0.1611]], "relaxed_in": "r²SCAN", "before_relaxation": {"source": "a calculated one from the Alexandria database", "space_group": "P4/mmm", "cell": {"a": 3.926, "c": 7.334}, "sites": [["Ca", "1a", 0, 0, 0], ["Ni", "4i", 0, 0.5, 0.313], ["As", "1b", 0, 0, 0.5], ["P", "2h", 0.5, 0.5, 0.1593]]}}, "notes_on_the_results": {"notes": ["Through its 8 P, Ca shares faces with 4 Ca, edges with 4 Ca and 8 Ni, and corners with 16 Ni. Through its 2 As and 2 P, Ni shares edges with 2 Ca and 5 Ni, and corners with 4 Ca and 10 Ni (Ni–As/P–Ni 109 to 180°).", "The formation energy is relative to fcc Ca, ferromagnetic fcc Ni, black As (not its usual form) and black P (measured enthalpies usually start from red P or else from white P, which lies higher).", "No lower state came from starting with parallel or opposed spins."]}, "run_times": {"relaxation_and_ground_state": ["The learned potential PET-OMat, first guess at the structure, which DFT may not use (8 atoms): 9 s on 4 vCPUs (AMD EPYC).", "r²SCAN single point, 11 runs: from 7 s (8 atoms, 294 k-points, light settings) to 23 s (16 atoms, 196 k-points, spin-polarised, light settings) on 4 vCPUs (AMD EPYC), summing to 2.4 min.", "r²SCAN single point (16 atoms, 147 k-points, spin-polarised, light settings): 10 s on 16 vCPUs (AMD EPYC).", "r²SCAN relaxation (8 atoms, 384 k-points, 5 steps): 16 s on 4 vCPUs (AMD EPYC).", "r²SCAN single point with band energies (8 atoms, 384 k-points, bands at 205 k-points): 18 s on 4 vCPUs (AMD EPYC).", "Together these used 15 vCPU-minutes."]}}